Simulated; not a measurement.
{"series": "Capture at the levels of Al_Zr–La_Hf in Hf₀.₅Zr₀.₅O₂ in hafnia's polar orthorhombic form, with Hf and Zr in alternate (001) planes", "what_changes": "the charge", "about": "These values are gathered from the members' own records, and the series may have further members that aren't given here. A pair of members is compared in the methods that have both. The methods disagree on it if two put it in opposite orders, each by more than any stated margin, and it's otherwise too close to tell if one is within that margin. Signs are counted likewise. A percentage is null where the mean size is within the margin. Agreement between methods doesn't show that they're right.", "quantities": [{"quantity": "the level above the valence band, in eV", "methods_and_checks": ["DFT, in supercells of 120 to 224 sites, with the screened hybrid HSE06, r²SCAN with 1/ε∞ of exact exchange (DD-r²SCAN), the middle-range hybrid HISS and plain r²SCAN. Each has its own band edges and its own curves, along the line between the two charges' minima. A small v is a vacancy. HSE06's levels passed their lab check, missing 55 measured ones, mostly in Si, Ge and GaN, by 0.13 eV on average (10% of the gap), while HISS's and r²SCAN's failed it. HSE06's differences within a host missed by 0.14 eV, nearly their own mean size, its only three in oxides were about 0.4 eV too shallow, and no gate oxide or silicon nitride was checked."], "members": [{"member": "(+1/0)", "note": "Its own record has further notes. Its +1 is a form that was reached from a neighbouring charge, 0.49 eV (9% of the gap) under the search's, and other members may have such a form uncounted. The search for starts, in HSE06 or r²SCAN, met a state well under its own lowest Al_Zr–La_Hf(+1), at this charge or another, in which the host had rearranged further or another defect had formed. That state wasn't taken as a start.", "HSE06": 1.1, "DD-r²SCAN": 1.41, "HISS": 1.53, "r²SCAN": 0.44}, {"member": "(-1/-2)", "note": "-1 is never the stable charge. Its own record has further notes.", "HSE06": 1.2, "DD-r²SCAN": 1.6, "HISS": 1.74, "r²SCAN": 0.49}], "agreement": {"margin": 0.03, "all methods": {"on_each_member's_sign": {"agree": 2, "disagree": 0}, "on_each_pair's_order": {"agree": 1, "disagree": 0}}, "DD-r²SCAN against HSE06": {"on_each_member's_sign": {"agree": 2, "disagree": 0}, "on_each_pair's_order": {"agree": 1, "disagree": 0}, "mean_difference": 0.355, "mean_absolute_difference_as_percent_of_the_mean_size": 30.9, "mean_absolute_difference_in_changes_between_members_as_percent_of_their_mean_size": 90.0}, "HISS against HSE06": {"on_each_member's_sign": {"agree": 2, "disagree": 0}, "on_each_pair's_order": {"agree": 1, "disagree": 0}, "mean_difference": 0.485, "mean_absolute_difference_as_percent_of_the_mean_size": 42.2, "mean_absolute_difference_in_changes_between_members_as_percent_of_their_mean_size": 110.0}, "r²SCAN against HSE06": {"on_each_member's_sign": {"agree": 2, "disagree": 0}, "on_each_pair's_order": {"agree": 1, "disagree": 0}, "mean_difference": -0.685, "mean_absolute_difference_as_percent_of_the_mean_size": 59.6, "mean_absolute_difference_in_changes_between_members_as_percent_of_their_mean_size": 50.0}}}, {"quantity": "the mean of the two charges' relaxation energies, in eV", "methods_and_checks": ["DFT, in supercells of 120 to 224 sites, with the screened hybrid HSE06, r²SCAN with 1/ε∞ of exact exchange (DD-r²SCAN), the middle-range hybrid HISS and plain r²SCAN. Each has its own band edges and its own curves, along the line between the two charges' minima. A small v is a vacancy. These missed their lab check: 20 in HSE06, mostly in GaN, were too large by 0.17 eV on average (53% of their mean), as an offset and not a factor, though changes within a host were good to 28%."], "members": [{"member": "(+1/0)", "note": "Its own record has further notes. Its +1 is a form that was reached from a neighbouring charge, 0.49 eV (9% of the gap) under the search's, and other members may have such a form uncounted. HSE06's, DD-r²SCAN's and r²SCAN's rest on an extended curve.", "HSE06": 1.38, "DD-r²SCAN": 1.43, "HISS": 1.58, "r²SCAN": 1.1}, {"member": "(-1/-2)", "note": "-1 is never the stable charge. Its own record has further notes. HSE06's, DD-r²SCAN's and r²SCAN's rest on an extended curve.", "HSE06": 1.41, "DD-r²SCAN": 1.51, "HISS": 1.63, "r²SCAN": 1.14}], "agreement": {"margin": 0.03, "all methods": {"on_each_member's_sign": {"agree": 2, "disagree": 0}, "on_each_pair's_order": {"agree": 0, "disagree": 0, "too_close_to_tell": 1}}, "DD-r²SCAN against HSE06": {"on_each_member's_sign": {"agree": 2, "disagree": 0}, "on_each_pair's_order": {"agree": 0, "disagree": 0, "too_close_to_tell": 1}, "mean_difference": 0.075, "mean_absolute_difference_as_percent_of_the_mean_size": 5.4, "mean_absolute_difference_in_changes_between_members_as_percent_of_their_mean_size": 166.7}, "HISS against HSE06": {"on_each_member's_sign": {"agree": 2, "disagree": 0}, "on_each_pair's_order": {"agree": 0, "disagree": 0, "too_close_to_tell": 1}, "mean_difference": 0.21, "mean_absolute_difference_as_percent_of_the_mean_size": 15.1, "mean_absolute_difference_in_changes_between_members_as_percent_of_their_mean_size": 66.7}, "r²SCAN against HSE06": {"on_each_member's_sign": {"agree": 2, "disagree": 0}, "on_each_pair's_order": {"agree": 0, "disagree": 0, "too_close_to_tell": 1}, "mean_difference": -0.275, "mean_absolute_difference_as_percent_of_the_mean_size": 19.7, "mean_absolute_difference_in_changes_between_members_as_percent_of_their_mean_size": 33.3}}}, {"quantity": "the classical barrier to capturing a hole, in eV, where the level is in the gap and the curves give one under 2.5", "methods_and_checks": ["DFT, in supercells of 120 to 224 sites, with the screened hybrid HSE06, r²SCAN with 1/ε∞ of exact exchange (DD-r²SCAN), the middle-range hybrid HISS and plain r²SCAN. Each has its own band edges and its own curves, along the line between the two charges' minima. A small v is a vacancy. These missed their lab check: half of 16 in HSE06 were 0.12 to 2.3 eV where the measured activation energy is under 0.09, so a high one doesn't show that the real capture is slow."], "members": [{"member": "(+1/0)", "note": "Its own record has further notes. Its +1 is a form that was reached from a neighbouring charge, 0.49 eV (9% of the gap) under the search's, and other members may have such a form uncounted. HSE06's, DD-r²SCAN's, HISS's and r²SCAN's rest on an extended curve.", "HSE06": 0.01, "DD-r²SCAN": 0.0, "HISS": 0.0, "r²SCAN": 0.08}, {"member": "(-1/-2)", "note": "-1 is never the stable charge. Its own record has further notes. HSE06's, DD-r²SCAN's, HISS's and r²SCAN's rest on an extended curve.", "HSE06": 0.0, "DD-r²SCAN": 0.01, "HISS": 0.0, "r²SCAN": 0.07}], "agreement": {"margin": 0.03, "all methods": {"on_each_member's_sign": {"agree": 0, "disagree": 0, "too_close_to_tell": 2}, "on_each_pair's_order": {"agree": 0, "disagree": 0, "too_close_to_tell": 1}}, "DD-r²SCAN against HSE06": {"on_each_member's_sign": {"agree": 0, "disagree": 0, "too_close_to_tell": 2}, "on_each_pair's_order": {"agree": 0, "disagree": 0, "too_close_to_tell": 1}, "mean_difference": 0.0, "mean_absolute_difference_as_percent_of_the_mean_size": null, "mean_absolute_difference_in_changes_between_members_as_percent_of_their_mean_size": null}, "HISS against HSE06": {"on_each_member's_sign": {"agree": 0, "disagree": 0, "too_close_to_tell": 2}, "on_each_pair's_order": {"agree": 0, "disagree": 0, "too_close_to_tell": 1}, "mean_difference": -0.005, "mean_absolute_difference_as_percent_of_the_mean_size": null, "mean_absolute_difference_in_changes_between_members_as_percent_of_their_mean_size": null}, "r²SCAN against HSE06": {"on_each_member's_sign": {"agree": 0, "disagree": 0, "too_close_to_tell": 2}, "on_each_pair's_order": {"agree": 0, "disagree": 0, "too_close_to_tell": 1}, "mean_difference": 0.07, "mean_absolute_difference_as_percent_of_the_mean_size": null, "mean_absolute_difference_in_changes_between_members_as_percent_of_their_mean_size": null}}}]}